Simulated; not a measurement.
{"formula": "AgV2F12", "space_group": "P-1", "property": "magnetic ordering temperature, exchange couplings and magnons", "method": {"name": "r²SCAN+rVV10 fit to collinear orders' energies, with a classical Monte Carlo", "program": "The DFT code and UppASD 6.0.2", "known_error": "Our tests had too few crystals with such spins to give its error."}, "notes": ["These values belong to the calculated collinear order, which may well not be the real one, and another order would have others.", "The couplings are from the energies of collinear orders, with the relaxed crystal held. 14 runs were made, in cells of up to 30 atoms. The k-meshes have 24 to 36 points.", "The Curie–Weiss temperature is much rougher than an ordering temperature, and can have the wrong sign where couplings compete.", "A coupling's neighbours are the number of such pairs that an atom of its first site has, on average.", "With the same couplings, quantum spins S would have mean-field and Curie–Weiss temperatures (S + 1)/S times as large as these classical ones.", "The remaining notes are on the crystal's structure and ground state.", "Without a U, the gap in r²SCAN+rVV10 of a compound with moments on an open d shell can be several times too narrow.", "r²SCAN+rVV10 can choose the wrong magnetic order, or give one to a crystal that really has none."], "caution": "Some of these results are doubtful; see the notes after them.", "values": {"curie_temperature_K": 1.3, "mean_field_temperature_K": 5.3, "curie_weiss_temperature_K": 5.3, "model_keeps_the_order": true, "magnon_bandwidth_meV": 5.4, "mean_spins_with_what_they_induce_μB": {"Ag": 1.0}, "chief_couplings": [{"pair": "Ag–Ag", "distance_Å": 4.87, "neighbours": 2, "J_meV": 0.05}, {"pair": "Ag–Ag", "distance_Å": 5.24, "neighbours": 2, "J_meV": 0.63}]}, "structure": {"cell": {"a": 4.873, "b": 5.241, "c": 8.583, "alpha": 75.7, "beta": 87.54, "gamma": 64.85}, "sites": [["Ag", "1a", 0, 0, 0], ["V", "2i", 0.2379, 0.5244, 0.7252], ["F", "2i", 0.1464, 0.2603, 0.2699], ["F", "2i", 0.1914, 0.2914, 0.6307], ["F", "2i", 0.213, 0.2792, 0.9258], ["F", "2i", 0.2841, 0.7528, 0.5564], ["F", "2i", 0.2956, 0.7362, 0.8612], ["F", "2i", 0.3637, 0.6854, 0.2349]], "relaxed_in": "r²SCAN+rVV10", "starting_structure": "a guess, made by putting other elements into another crystal's structure, and relaxing or resizing it with learned potentials"}, "ground_state": {"method": "r²SCAN+rVV10", "program": "dft", "energy_above_hull_meV_per_atom": 0, "magnetic_order": "ferromagnetic", "kind_of_order_is_decided_in_this_method": false}, "notes_on_the_results": {"notes": ["They are fitted to E = −Σ J e·e over pairs of unit vectors, so a positive J favours parallel spins. There are 6 couplings, out to 9.2 Å, which take in those of longer bonds. Of the couplings, 4 are too small to tell from none, and taken as none. The fit has no separate term for 2 bonds within that reach. The fit misses the energies by 0.00 meV per spin, where those energies span 1.4 meV per spin. Divalent silver is like divalent copper, for which KCuF₃ came out over four times too warm, and it has hardly been tested here.", "All of one atom's couplings add up to: Ag +1.36 meV.", "In the model this order is stable against every small turn, so no spiral, canting or other order lies lower.", "In one direction its order has next to no stiffness, since its layers or chains are hardly coupled or since couplings cancel, and a lone layer or chain of such spins never quite orders. So the Monte Carlo's figure is only an estimate: the temperature at which the order spreads across the finite sample that was simulated, or across one of its layers. Whether and where the real crystal orders would depend on its anisotropy and on quantum fluctuations, which are left out.", "The magnons are from linear spin-wave theory without anisotropy, and some spins twist almost freely, at least in one direction, so no stiffness is given for the long waves.", "The remaining notes are on the crystal's structure and ground state.", "The magnetic order is undecided, since the lowest states are too close to rank with confidence."]}, "run_times": {"this_property": ["r²SCAN+rVV10 single point, 14 runs (30 atoms, spin-polarised): from 10 s (24 k-points) to 17 s (30 k-points) on 16 vCPUs (AMD EPYC), summing to 3.3 min.", "UppASD, classical Heisenberg Monte Carlo temperature scan with the model's ground state and spin waves (1 spin and 2 couplings per cell, supercells of some thousands of spins): 13 s on 16 vCPUs (Intel Xeon).", "Together these used 56 vCPU-minutes."]}}